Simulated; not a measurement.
{"formula": "Ni2Mn3Sb(PO4)6", "space_group": "P1", "property": "band gap", "method": {"name": "HSE06, without phonons or spin–orbit coupling, but for the values that name the coupling", "program": "dft", "known_error": "In our tests on 44 magnetic insulators of 3d metals, HSE06 missed the measured gap, mostly an edge of absorption, by 0.7 eV on average, and was usually too wide."}, "notes": ["The least direct gap is taken within one spin.", "Excitations within a partly filled d shell can absorb light far below this gap.", "That is with the moments along c, and is only an estimate, since a magnet's band edges may be other states in the two methods.", "Coordinates of k are in the reciprocal axes of the conventional cell.", "The remaining notes are on the crystal's structure and ground state.", "r²SCAN+U can choose the wrong magnetic order, or give one to a crystal that really has none.", "With a U, an order of the d orbitals can distort a crystal far more than it really does."], "caution": "The crystal's structure or ground state is in some doubt; see the notes after the results.", "values": {"band_gap_eV": 2.64, "gap_type": "between opposite spins", "valence_top_at": "zone-boundary point k = (0.5, 0, −0.5)", "conduction_bottom_at": "zone-boundary point k = (0.5, 0, −0.5)", "least_direct_gap_eV": 2.7, "least_direct_gap_at": "zone-boundary point k = (0.5, 0, −0.5)", "band_gap_with_spin_orbit_eV": 2.64, "sizes_of_the_largest_moments_within_atomic_spheres_μB": {"Mn": 3.31, "Ni": 1.77}}, "structure": {"cell": {"a": 8.34, "b": 8.443, "c": 8.522, "alpha": 60.37, "beta": 89.67, "gamma": 60.93}, "sites": [["Ni", "1a", 0, 0, 0], ["Ni", "1a", 0.4971, 0.0199, 0.4849], ["Mn", "1a", 0.3591, 0.7325, 0.6312], ["Mn", "1a", 0.6394, 0.3058, 0.3433], ["Mn", "1a", 0.8469, 0.7385, 0.1235], ["Sb", "1a", 0.1399, 0.3042, 0.8425], ["P", "1a", 0.0354, 0.2365, 0.2355], ["P", "1a", 0.2568, 0.5213, 0.441], ["P", "1a", 0.4469, 0.8169, 0.9333], ["P", "1a", 0.5499, 0.2183, 0.0387], ["P", "1a", 0.7443, 0.5294, 0.5218], ["P", "1a", 0.9534, 0.8161, 0.735], ["O", "1a", 0.0048, 0.5817, 0.8111], ["O", "1a", 0.048, 0.1972, 0.068], ["O", "1a", 0.1008, 0.7009, 0.2501], ["O", "1a", 0.1091, 0.8426, 0.6608], ["O", "1a", 0.1873, 0.396, 0.599], ["O", "1a", 0.2353, 0.075, 0.3788], ["O", "1a", 0.2385, 0.0015, 0.9167], ["O", "1a", 0.3282, 0.6223, 0.4996], ["O", "1a", 0.3842, 0.1916, 0.0014], ["O", "1a", 0.4171, 0.3329, 0.4301], ["O", "1a", 0.4241, 0.8599, 0.7323], ["O", "1a", 0.4752, 0.6072, 0.0879], ["O", "1a", 0.5171, 0.43, 0.8844], ["O", "1a", 0.5602, 0.1801, 0.2363], ["O", "1a", 0.5838, 0.7085, 0.5419], ["O", "1a", 0.5916, 0.8643, 0.9599], ["O", "1a", 0.6881, 0.4015, 0.4883], ["O", "1a", 0.7454, 0.0328, 0.055], ["O", "1a", 0.7554, 0.9696, 0.5891], ["O", "1a", 0.8191, 0.6413, 0.3738], ["O", "1a", 0.881, 0.1975, 0.301], ["O", "1a", 0.904, 0.3483, 0.7245], ["O", "1a", 0.9477, 0.8447, 0.9014], ["O", "1a", 0.9784, 0.4671, 0.1576]], "relaxed_in": "r²SCAN+U (U = 2.4 eV on Ni and 1.7 eV on Mn)", "starting_structure": "a calculated one from the Materials Project"}, "ground_state": {"method": "r²SCAN+U", "program": "dft", "energy_above_hull_meV_per_atom": 55, "band_gap_eV": 1.07, "band_gap_with_spin_orbit_eV": 1.07, "magnetic_order": "ferrimagnetic", "kind_of_order_is_decided_in_this_method": false}, "notes_on_the_results": {"notes": ["The valence top is in the majority spin, and the conduction bottom in the other.", "Spin–orbit coupling doesn't change the gap in r²SCAN+U on this structure, and so is taken not to change HSE06's.", "The remaining notes are on the crystal's structure and ground state.", "The crystal's relaxation began in space group R3 with 36 atoms in the primitive cell, and didn't keep that symmetry.", "The magnetic order is undecided, since the lowest states are too close to rank with confidence.", "The gap depends on the order: in r²SCAN+U and on the same k-points, another state, with opposed spins and no net moment, has a gap that is 0.23 eV wider."]}, "run_times": {"this_property": ["HSE06 single point with band energies (36 atoms, 3×3×3 k-mesh, bands at 7 k-points, spin-polarised): 3.4 min on 32 vCPUs (Intel Xeon)."]}}